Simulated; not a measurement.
{"formula": "Ag", "space_group": "Fm-3m", "property": "sound speeds, the Debye temperature, and rough estimates of the thermal conductivity", "method": {"name": "Christoffel's equation for sound, starting from the crystal as relaxed in RPBE", "program": "dft", "run_in": "RPBE", "by_quantity": ["Debye temperature, longitudinal speed of sound, transverse speed of sound: RPBE, from the elastic constants"], "in_general": "The elastic constants, from strained cells in the ground state's own method, give the speeds and the Debye temperature. Cahill's model gives the conductivity of a glass, and Slack's formula a rough one for the crystal, with no scattering calculated and the anharmonicity guessed from Poisson's ratio. In our test on 51 measured crystals, with r²SCAN's elastic constants, Slack's was typically off by a factor of 2.6, either way. The ground state's own program gives the stresses. Our own scripts fit the elastic constants to them, and apply the published formulas."}, "structure": {"cell": {"a": 4.211}, "sites": [["Ag", "4a", 0, 0, 0]], "relaxed_in": "RPBE", "starting_structure": "a measured one from the Crystallography Open Database"}, "values": {"longitudinal_sound_speed_of_a_polycrystal_in_km/s": 3.32, "shear_sound_speed_of_a_polycrystal_in_km/s": 1.57, "Debye_mean_of_the_sound_speeds_in_km/s": 1.74, "highest_sound_speed_in_any_direction_in_km/s": 3.56, "lowest_sound_speed_in_any_direction_in_km/s": 1.16, "acoustic_impedance_of_a_polycrystal_in_MRayl": 31.9, "Debye_temperature_from_the_elastic_constants_in_K": 195, "least_lattice_thermal_conductivity_at_300_K_by_Cahill's_model_in_W/(m_K)": 0.49, "lattice_thermal_conductivity_at_300_K_by_Slack's_formula_in_W/(m_K)": null}, "notes_on_the_results": {"notes": ["Sound, from the elastic constants by the DFT code's RPBE: in a polycrystal 3.32 km/s lengthwise and 1.57 in shear, from a bulk modulus of 74.4 GPa, a shear modulus of 23.5 GPa and a density of 9.60 g/cm³. Its acoustic impedance is 31.9 MRayl.", "The three waves' speeds in km/s are 3.09, 1.91 and 1.91 along a. Over all directions they range from 1.16 to 3.56.", "Debye temperature: 195 K, from a mean speed of 1.74 km/s, which is over the single crystal's directions and weights the slowest waves most.", "Cahill's model gives 0.49 W/(m K) at 300 K for the conductivity that its lattice would have as a glass, which is roughly the least that it could have.", "In RPBE it is a metal, whose electrons carry and scatter heat, so Slack's estimate is left out."]}, "run_times": {"this_calculation": ["RPBE relaxation in a fixed cell for the elastic constants, 2 runs (1 atom, 27×27×27 k-mesh, 1 step): 14 to 16 s each on 4 vCPUs (AMD EPYC)."]}}